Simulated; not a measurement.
{"step": "SiN(C(CH3)(NCH(CH3)2))(CH(CH3)2)* → iPr-amd* + Si*", "abbreviations": {"iPr-amd": "N,N'-diisopropylacetamidinate, C8H17N2"}, "face": "NiSi₂(111)", "about": "Part of a network of reactions for the thermal atomic layer deposition of NiSi2 on itself. The slab was cut from the crystal at rev-vdW-DF2's lattice (a = 5.437 Å), and is 10.9 Å thick, with its lowest 50% of atoms held and Si outermost. In rev-vdW-DF2 it had the lowest surface energy of 18 endings of 9 low-index faces that aren't polar, each in its smallest cell, at chemical potentials midway between those of the film's equilibria with its two neighbouring solids. In rev-vdW-DF2's tests of this slab with Cl, CO and an adatom, a finer k-mesh than the energies' moved an energy of adsorption by up to 0.02 eV (2.5%), a wider cell (where the site was the same) by 0.009 eV (1.1%), and more held layers by 0.01 eV (1.2%), where the percentages are of those energies' mean size.", "method": "Plane-wave PAW DFT in our DFT code. rev-vdW-DF2 made the structures and vibrations, from starts that learned potentials proposed, and r²SCAN+rVV10, optB88-vdW and RPBE are single points on those structures. optB88-vdW is close kin to rev-vdW-DF2, so their agreement shows little, and RPBE has no dispersion, so it binds large fragments too weakly. A star marks what is adsorbed. Each fragment is alone in its cell on a clean face, where a film that grows is crowded and rough. Energies are electronic, with no zero-point energy unless they say so. The slab is Ni48Si96, with its lowest 72 atoms held, in a cell of 1.54 nm² by 30 Å, with a dipole correction. Its k-mesh is 2×2 shifted for structures and 2×2 shifted for energies, which are extrapolated from a Gaussian smearing of 0.2 eV. Each energy had a search for lower electronic states. rev-vdW-DF2's also tested for a magnet, and the other methods have spin only where it found one. Wavenumbers are with the slab held still, so by the reduced mass the stretch of a bond to one of its atoms is too low, by up to about half where that atom is much the lighter. Reactants and products are each at their lowest found, and apart, from runs that aren't among those timed here. Atoms count as bonded within 1.22 times the sum of their covalent radii plus 0.1 Å, and hollows of different stacking aren't told apart.", "search": "The learned potential PET-MAD began 18 scans and 40 guesses with the bonds half made, and refined the lowest, which it also tried at 24 other places. Another learned potential climbed from 32 copies of the lowest tops. DFT tried 4 of the lowest paths, and a lower one may exist. Moves between sites and conformers are taken to be faster than the step. One calculator jumped between all these structures, which is the likely cause of any warning on its trajectory's energy.", "known_errors": ["Against 15 barriers of small molecules on Ru, Rh, Ir and NiAl, derived from measurements (three are those of functionals that match molecular beams, one of them RPBE), the mean absolute error was 0.41 eV (46% of the mean size) in rev-vdW-DF2, 0.50 (55%) in r²SCAN+rVV10, 0.35 (39%) in optB88-vdW and 0.16 (18%) in RPBE. On average rev-vdW-DF2 put the 7 from the gas 0.56 eV (77%) too low, the 5 splittings on the surface 0.29 eV (31%) too low and the 3 recombinations 0.28 eV (22%) too high. In rev-vdW-DF2, 29 differences between them of over 0.2 eV (0.87 on average) were 58% off, and 86% had the right sign. So rev-vdW-DF2 missed our pass mark (0.2 eV and 25%, with differences under 50% off and 85% right in sign). RPBE met it. Trends between faces are barely tested. No measured case had a halogen, a precursor or a large ligand, or was on Mo or a silicide.", "A random 162 steps were searched again on PET-MAD alone, about three times as hard and from another seed. In rev-vdW-DF2 its top was over 0.1 eV lower (about 14% of a typical barrier) in 24, and that much higher in 11. Only 10 of the lower ones were converged saddles that lead to the products, and those were at most 0.5 eV lower.", "As a test of the program alone, VASP made r²SCAN+rVV10 single points on the same structures for 1099 steps of smaller fragments without spin. Its barriers differed from our DFT code's by a mean 0.004 eV (0.6% of their mean size), and by at most 0.03."], "outcome": "The top is a saddle that was converged on DFT's forces, with a negative curvature along its mode. DFT relaxations from its two sides gave the structures before and after it. Those could stop at 0.05 eV/Å, so either may be a shelf and no true minimum.", "top_above_the_reactants_eV": {"rev-vdW-DF2": 0.89, "r²SCAN+rVV10": 1.14, "optB88-vdW": 0.83, "RPBE": 1.07, "range": "0.31 eV, 32% of their mean size (0.31 eV without RPBE)"}, "reaction_energy_eV": {"rev-vdW-DF2": -0.28, "r²SCAN+rVV10": -0.17, "optB88-vdW": -0.36, "RPBE": -0.22, "range": "0.19 eV, 74% of their mean size (0.19 eV without RPBE)", "signs": "agree"}, "rates": {"about": "By transition-state theory, at kT/h over the highest in free energy of the top and the two sides, with no tunnelling, diffusion or count of equivalent paths. Where two fragments meet, a constant is per site, and is to be multiplied by both coverages. The adsorbate's atoms vibrate harmonically on a rigid slab, with imaginary modes and those under 50 cm⁻¹ raised to that, which understates the entropy of what is loosely bound.", "°C": [200, 300, 400], "forward": {"rev-vdW-DF2_zero_point_change_to_the_top_eV": -0.07, "rev-vdW-DF2_prefactor_over_the_top_at_300_°C_per_s": "2.4e+13", "log10_rate_constant_per_s": {"rev-vdW-DF2": [4.6, 6.2, 7.3], "r²SCAN+rVV10": [1.9, 4.0, 5.4], "optB88-vdW": [5.3, 6.8, 7.8], "RPBE": [2.7, 4.7, 6.0], "range": [3.4, 2.8, 2.4], "range_without_RPBE": [3.4, 2.8, 2.4]}}, "backward": {"rev-vdW-DF2_zero_point_change_to_the_top_eV": -0.04, "rev-vdW-DF2_prefactor_over_the_top_at_300_°C_per_s": "1.0e+13", "log10_rate_constant_per_s": {"rev-vdW-DF2": [0.9, 3.0, 4.6], "r²SCAN+rVV10": [-0.5, 1.9, 3.6], "optB88-vdW": [0.8, 3.0, 4.5], "RPBE": [-0.2, 2.1, 3.8], "range": [1.4, 1.1, 1.0], "range_without_RPBE": [1.4, 1.1, 1.0]}}}, "in_rev-vdW-DF2": {"apart": {"SiN(C(CH3)(NCH(CH3)2))(CH(CH3)2)*": "N to 1 Si; Si to 1 Ni and 2 Si", "iPr-amd*": "N to 1 Si (×2)", "Si*": "Si to 1 Ni and 3 Si"}, "along_the_path": {"before": {"eV_against_the_top_on_the_structures_mesh": -0.79, "parting_N17–Si18_Å": 1.87, "bonded": "N to 1 Si; Si to 1 Ni and 2 Si"}, "top": {"eV_against_the_top_on_the_structures_mesh": 0.0, "parting_N17–Si18_Å": 3.01, "bonded": "N to 1 Si; Si to 1 Ni and 2 Si"}, "after": {"eV_against_the_top_on_the_structures_mesh": -0.62, "parting_N17–Si18_Å": 3.99, "bonded": "N to 1 Si (×2); Si to 1 Ni and 3 Si"}}, "at_the_top": {"bonds_to_the_slab_Å": {"N6–Si(s)": [1.84], "Si18–Ni(s)": [2.38], "Si18–Si(s)": [2.43, 2.5]}, "own_bonds_Å": {"C1–C5": 1.51, "C5–N6": 1.38, "N6–C7": 1.49, "C7–C9": 1.53, "C7–C13": 1.53, "C5–N17": 1.31, "N17–C19": 1.48, "C19–C21": 1.53, "C19–C25": 1.54}, "bader_charge_e": -0.48, "bader_charges_e": {"C1": 0.02, "C5": 1.0, "N6": -1.39, "C7": 0.31, "C9": 0.01, "C13": 0.02, "N17": -1.12, "Si18": 0.26, "C19": 0.33, "C21": 0.02, "C25": 0.01}, "work_function_eV": {"clean": 4.74, "with_it": 4.04}, "d_band_centre_of_the_bonded_atoms_when_clean_eV": -2.66, "largest_move_of_a_slab_atom_Å": 0.24, "wavenumbers_cm-1": "61i 44 47 60 78 108 116 126 142 157 161 177 186 200 203 216 241 267 287 300 329 380 400 415 434 452 563 572 678 748 799 856 895 899 909 926 927 983 1002 1024 1103 1105 1118 1121 1142 1162 1268 1309 1323 1342 1342 1347 1355 1368 1371 1408 1417 1422 1427 1429 1434 1440 1442 1450 1458 1464 1502 2883 2887 2936 2936 2939 2942 2960 2994 2998 3000 3005 3010 3013 3015 3027 3057 3127", "structure_Å": "C1 0.00 0.00 4.09; H2 -0.03 0.92 4.68; H3 1.05 -0.30 3.98; H4 -0.51 -0.78 4.65; C5 -0.60 0.17 2.72; N6 -0.25 1.30 2.00; C7 0.36 2.50 2.64; H8 0.51 3.17 1.77; C9 1.76 2.32 3.23; H10 1.76 1.98 4.28; H11 2.37 1.63 2.63; H12 2.28 3.30 3.22; C13 -0.61 3.25 3.55; H14 -1.53 3.50 3.00; H15 -0.15 4.19 3.88; H16 -0.91 2.68 4.44; N17 -1.40 -0.71 2.15; Si18 -3.35 1.50 1.56; C19 -2.02 -1.83 2.89; H20 -2.65 -2.31 2.12; C21 -3.00 -1.37 3.97; H22 -3.57 -2.24 4.33; H23 -2.51 -0.91 4.84; H24 -3.72 -0.65 3.56; C25 -1.07 -2.94 3.38; H26 -0.53 -2.69 4.30; H27 -1.66 -3.85 3.57; H28 -0.33 -3.19 2.61; Si(s) -0.62 1.46 0.21; Ni(s) -2.78 1.56 -0.76; Si(s) -4.02 3.45 0.15; Si(s) -4.04 -0.33 0.11"}}, "notes": ["Whatever has over nine atoms other than H is in a wider cell than the rest. Each energy is taken against its own cell's clean slab."], "run_times": ["a search for a fragment's poses with the learned potential PET-MAD (172 atoms): 1,980 s on 16 vCPUs (Intel Xeon).", "a search for a step's saddles with the learned potential PET-MAD (172 atoms): 7,104 s on 16 vCPUs (Intel Xeon).", "rev-vdW-DF2 search for a saddle and its ends in our DFT code, with the learned potential PET-MAD choosing the steps, 2 runs (172 atoms): 1,847 to 3,175 s each on 16 vCPUs (AMD EPYC, Intel Xeon).", "rev-vdW-DF2 relaxation of a slab in our DFT code (144 atoms): 56 s on 16 vCPUs (AMD EPYC).", "rev-vdW-DF2 single point on a slab in our DFT code, with a search for lower electronic states, 3 runs (144 to 172 atoms): 43 to 624 s each on 16 vCPUs (AMD EPYC).", "r²SCAN+rVV10 single point on a slab in our DFT code, with a search for lower electronic states, 2 runs (144 to 172 atoms): 229 to 251 s each on 16 vCPUs (AMD EPYC).", "optB88-vdW single point on a slab in our DFT code, with a search for lower electronic states, 2 runs (144 to 172 atoms): 49 to 68 s each on 16 vCPUs (AMD EPYC).", "RPBE single point on a slab in our DFT code, with a search for lower electronic states, 2 runs (144 to 172 atoms): 35 to 82 s each on 16 vCPUs (AMD EPYC, Intel Xeon).", "searches for saddles and their ends with a learned potential, and not DFT (172 atoms): 26 s on one shared H100.", "rev-vdW-DF2 force constants of an adsorbate by finite differences in our DFT code, 5 runs (172 atoms): 1,027 to 5,523 s each on 16 vCPUs (AMD EPYC, Intel Xeon)."]}